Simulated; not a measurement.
{"formula": "ZnSnP2", "space_group": "I-42d", "property": "relaxed structure and ground state", "method": {"name": "r²SCAN+D4", "program": "dft", "in_general": "The crystal is relaxed with density functional theory in a plane-wave PAW code, using r²SCAN+D4, with spin. That is r²SCAN, a meta-GGA functional, with the D4 correction for dispersion forces. DFT starts from a learned potential's guess (PET-MAD or PET-OMat) where that lies near the starting structure, and from the starting structure too where the guess goes far. A few collinear magnetic orders are tried wherever a moment survives, and the relaxation keeps the starting symmetry unless such an order lowers it. All this is at 0 K, for perfectly ordered crystals, without zero-point energy, spin–orbit coupling or a Hubbard U. D4 adds an attraction between pairs of atoms, whose strength goes by their elements, their numbers of neighbours and their estimated charges, and a term for triples. For many elements the pairs' strength can change abruptly with the number of neighbours, which put steps of up to 40 meV per atom in the energies of their measured crystals as we scaled the cells. Such steps turned up with Be, Na, Mg, K, Ca, Cr, Mn, Fe, Co, Ni, Rb, Sr, Tc, Ru, Pd, In, Sn, Cs, Ba, Eu, Re, Os, Tl and Pb, though seldom with some of them. Smaller ones, of up to about 7 meV per atom, also turned up with some of the other elements, most often Mo and W."}, "notes": ["The dispersion term of r²SCAN+D4 can change abruptly with an atom's number of neighbours. As we scaled measured crystals' cells, this put steps of up to 7 meV per atom in the energies of some with Sn. We didn't check this crystal or its elements' references for such a step. One could make its cell and energy wrong."], "values": {"volume_Å3_per_atom": 22.35, "density_g_per_cm3": 4.57, "formation_energy_eV_per_atom": -0.274, "band_gap_eV": 1.31, "least_direct_gap_eV": 1.31, "magnetic_order": "none"}, "structure": {"cell": {"a": 5.631, "c": 11.28}, "sites": [["Zn", "4a", 0, 0, 0], ["Sn", "4b", 0, 0, 0.5], ["P", "8d", 0.2279, 0.25, 0.125]], "relaxed_in": "r²SCAN+D4", "starting_structure": "a calculated one from the Materials Project", "before_relaxation": {"space_group": "I-42d", "cell": {"a": 5.648, "c": 11.324}, "sites": [["Zn", "4a", 0, 0, 0], ["Sn", "4b", 0, 0, 0.5], ["P", "8d", 0.2286, 0.25, 0.125]]}}, "notes_on_the_results": {"notes": ["Relaxed ZnSnP₂: space group I-42d, 8 atoms in the primitive cell, 22.35 Å³ per atom, 4.57 g/cm³", "Neighbours: Zn has 4 P at 2.37 Å [ZnP₄ tetrahedron]. Sn has 4 P at 2.51 Å [SnP₄ tetrahedron]. P has 2 Zn at 2.37 Å and 2 Sn at 2.51 Å. The shortest Zn–Sn distance is 3.98 Å, Zn–Zn 3.98 Å and Sn–Sn 3.98 Å.", "Formation energy: −0.274 eV per atom, from hcp Zn (space group P6_3/mmc), grey Sn (space group Fd-3m) and black P (space group Cmce; measured enthalpies start from red P or else from white P, which lies higher).", "Magnetism: no moments survive from a start with parallel spins.", "Band gap (r²SCAN+D4): 1.31 eV, direct, at Γ."]}, "run_times": {"this_calculation": ["r²SCAN+D4 single point, 2 runs (8 atoms): 14 s (200 k-points) and 19 s (75 k-points, spin-polarised) on 4 vCPUs.", "r²SCAN+D4 relaxation (8 atoms, 75 k-points, 4 steps): 26 s on 4 vCPUs (Intel Xeon).", "r²SCAN+D4 single point with band energies, 2 runs (8 atoms, 75 k-points): 7 s (bands at 16 k-points) and 20 s (bands at 38 k-points) on 4 vCPUs.", "Together these used 5.7 vCPU-minutes."]}}